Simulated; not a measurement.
{"material": "amorphous Sb₃₄Ge₃₁Te₃₅", "family": "infrared chalcogenide glasses", "design": {"base": "Ge", "second": "Te", "second_percent": 35, "third": "Sb", "third_percent": 34, "fourth": null, "fourth_percent": 0}, "nominal_atomic_percent": {"Ge": 31.0, "Sb": 34.0, "Te": 35.0}, "method": "One cell of this glass, which learned potentials quenched from the melt and DFT then relaxed. One cell's values scatter about the glass's. The melts were cooled under a load, which was chosen to bring six trial glasses near their measured densities. So fast a quench leaves more disorder than a real glass has, and the composition may really crystallise or unmix. The cells were relaxed in r²SCAN+rVV10 at one k-point, without spin, first by VASP and then more tightly by our DFT code, which moved this cell's atoms by up to 0.12 Å. The density, the neighbours, the spectrum and HSE06's levels are our DFT code's, of the cells as it left them. The moduli, the formation energy and any dielectric constant are VASP's, of the cells as VASP had left them. A cell counts as relaxed if no force is over 0.15 eV/Å. A learned potential proposes how the ions follow a strain or a field, and directions in which it slides are pinned. That can leave one cell's modulus a fifth too high. The moduli are Voigt's averages, an upper bound. Neighbours are counted within 0.4 Å of the sum of their covalent radii but not across four-membered rings, and their means are over the atoms. The mean bond length averages each kind of bond's median. The formation energy is from the elements' crystals and molecules, whose runs had their own cutoff and k-meshes, with no correction. The electrons' responses are plain r²SCAN's. The spectrum is our DFT code's, of independent electrons on a 2×2×2 mesh, with the empty bands raised by HSE06's shift. Tauc's line is fitted where α is 100,000 to 400,000 per cm. The index is at 1550 nm, from that spectrum alone. The index leaves out the defects' absorption, below the Tauc gap or under 0.25 eV in r²SCAN. A nearly gapless cell's index can be a fifth from the others'. In plain r²SCAN this cell's gap is 0.32 eV at Γ, but it has none on the spectrum's mesh, so a gap at Γ overstates its band gap.", "check_against_measurements": {"summary": "Against measurements on chalcogenide films and glasses, this method's mean error, and its root-mean-square error in a change, were: density 3% low and 4% (32 cases, and 1 with no value); Young's modulus 14% low and 20% (32 cases); index 7% high and 11% (18 cases); dielectric constant κ 4% high and 24% (8 cases, and 2 with no value); Tauc gap 22% low and 29% (27 cases). Over amorphous materials of all sorts, they were 1% high and 2% for 50 bond lengths, and 1% high and 13% for 53 coordination numbers. Between like materials the Tauc gap did no better than predicting no change. There were too few cases to judge dielectric constant κ. No formation energy or thermal conductivity was compared. The check didn't have our DFT code's relaxation, spectra and levels, so the errors with those are untested.", "properties": {"density": {"bar": "met", "least_change_taken_as_resolved": "10%"}, "Young's modulus": {"bar": "missed, with an error in a change of 20%, against a bar of 13% and 44% for predicting no change", "least_change_taken_as_resolved": "22%"}, "refractive index": {"bar": "missed, with an error in a change of 11%, against a bar of 3.5% and 22% for predicting no change", "least_change_taken_as_resolved": "13%"}, "mean bond length": {"bar": "missed, with an error in a change of 2.7% among films, against a bar of 2% and 22% for predicting no change", "least_change_taken_as_resolved": "4%"}, "mean coordination number": {"bar": "missed, with an error in a change of 13% (15% among films), against a bar of 10% and 69% for predicting no change", "least_change_taken_as_resolved": "17%"}}, "failed": {"Tauc gap, between like materials": "an error in a change of 29%, against a bar of 9% and 24% for predicting no change"}}, "atoms_in_the_cell": {"Ge": 31, "Sb": 34, "Te": 35}, "density_g_per_cm3": 5.726, "youngs_modulus_gpa": null, "mean_coordination": 3.06, "mean_bond_length_angstrom": 2.73, "formation_energy_ev_per_atom": 0.089, "refractive_index": 4.857, "tauc_gap_ev": 0.422, "bulk_modulus_gpa": null, "shear_modulus_gpa": null, "hse06_gap_between_levels_at_gamma_ev": 0.424, "failures": ["It gave no response to a field. As VASP had left it, its gap in r²SCAN is under 0.25 eV, which is too narrow for a finite field."], "structure_from_the_learned_potential": {"cubic_cell_side_angstrom": 14.532, "positions_angstrom": {"Ge": [[0.868, 10.598, 11.289], [3.542, 0.058, 10.255], [9.657, 8.886, 9.375], [9.693, 11.307, 1.268], [12.036, 1.655, 4.636], [8.01, 0.459, 8.518], [7.364, 11.805, 6.594], [13.356, 9.081, 11.396], [0.065, 5.479, 1.326], [8.582, 4.876, 10.173], [3.544, 12.415, 8.969], [9.209, 11.475, 5.002], [8.311, 12.39, 2.972], [2.441, 5.549, 2.038], [11.777, 2.265, 2.209], [6.452, 14.11, 6.599], [0.109, 7.599, 6.412], [4.125, 9.234, 6.521], [3.681, 2.023, 1.51], [3.111, 5.246, 8.874], [4.187, 13.225, 6.726], [7.093, 4.98, 8.238], [10.248, 1.027, 13.409], [11.923, 4.122, 11.679], [8.576, 8.775, 7.076], [5.692, 7.12, 1.896], [13.943, 0.16, 11.062], [1.831, 9.15, 7.555], [6.444, 4.766, 2.425], [0.595, 12.843, 12.361], [6.269, 9.802, 7.625]], "Sb": [[5.464, 3.741, 4.694], [11.705, 3.22, 7.848], [13.519, 7.186, 9.459], [13.967, 2.784, 6.042], [4.855, 6.618, 12.017], [4.476, 6.928, 5.26], [3.795, 5.139, 14.298], [8.389, 6.125, 6.211], [5.163, 2.158, 10.838], [6.472, 8.05, 14.007], [6.157, 0.889, 4.233], [1.29, 11.604, 3.967], [2.961, 9.26, 12.465], [1.034, 11.464, 8.737], [7.09, 8.691, 3.553], [3.319, 7.911, 2.813], [14.344, 0.088, 7.162], [4.355, 14.182, 2.365], [8.564, 12.105, 13.474], [10.628, 6.577, 10.207], [4.001, 11.313, 4.868], [8.604, 0.482, 2.62], [1.732, 14.415, 3.528], [1.558, 1.504, 14.48], [2.798, 3.397, 3.619], [10.792, 9.389, 4.399], [11.176, 5.99, 6.958], [5.778, 3.14, 0.369], [12.679, 7.028, 2.464], [2.111, 11.449, 1.152], [10.949, 12.874, 6.494], [9.884, 7.364, 12.902], [5.94, 11.156, 2.542], [1.994, 3.708, 12.635]], "Te": [[2.694, 0.731, 6.057], [10.409, 4.042, 0.834], [7.139, 4.798, 12.314], [1.289, 8.886, 0.21], [5.579, 2.823, 8.086], [12.319, 5.089, 4.459], [0.188, 8.449, 3.833], [13.858, 4.359, 9.761], [5.122, 10.521, 14.025], [8.969, 4.915, 3.114], [0.005, 5.631, 13.255], [12.398, 10.366, 6.499], [6.83, 14.462, 10.953], [14.267, 12.753, 0.288], [2.112, 5.649, 6.3], [1.251, 1.306, 9.591], [9.895, 2.663, 10.444], [12.226, 8.691, 13.71], [9.812, 1.636, 6.016], [12.993, 1.886, 12.813], [5.338, 10.74, 9.955], [5.357, 6.817, 8.839], [9.093, 8.746, 1.513], [11.746, 10.466, 9.907], [12.091, 10.852, 2.284], [3.069, 13.764, 12.723], [8.263, 9.319, 11.576], [14.356, 2.925, 1.964], [10.728, 13.217, 12.139], [12.191, 14.339, 9.167], [12.939, 13.741, 4.456], [8.879, 12.346, 8.698], [1.938, 7.585, 9.72], [11.377, 14.477, 1.124], [7.466, 0.11, 0.029]]}}, "structure_relaxed_by_dft": {"cubic_cell_side_angstrom": 14.656, "positions_angstrom": {"Ge": [[0.925, 10.694, 11.375], [3.559, 0.082, 10.247], [9.788, 8.775, 9.517], [9.645, 11.305, 1.266], [12.049, 1.872, 4.688], [7.93, 0.494, 8.516], [7.402, 11.923, 6.588], [13.482, 9.25, 11.521], [0.051, 5.535, 1.45], [8.774, 4.971, 10.307], [3.552, 12.443, 9.035], [9.24, 11.739, 5.032], [8.243, 12.421, 2.96], [2.438, 5.506, 2.132], [11.782, 2.398, 2.211], [6.399, 14.188, 6.614], [0.362, 7.27, 6.674], [4.247, 9.17, 6.576], [3.616, 2.053, 1.479], [3.432, 5.156, 9.069], [4.162, 13.248, 6.776], [7.322, 4.952, 8.324], [10.44, 1.001, 13.555], [12.094, 4.092, 11.775], [8.76, 8.757, 7.174], [5.607, 7.197, 1.898], [14.088, 0.113, 11.041], [1.97, 8.996, 7.69], [6.403, 4.785, 2.341], [0.696, 12.973, 12.372], [6.418, 9.889, 7.574]], "Sb": [[5.513, 3.565, 4.609], [11.868, 3.449, 7.932], [13.725, 7.394, 9.612], [14.049, 2.938, 6.09], [4.95, 6.626, 12.055], [4.673, 6.891, 5.3], [3.802, 5.219, 14.448], [8.57, 6.185, 6.266], [5.185, 2.226, 10.954], [6.386, 8.233, 14.07], [6.12, 0.73, 4.151], [1.276, 11.698, 3.957], [2.838, 9.153, 12.679], [1.09, 11.335, 8.747], [7.164, 8.7, 3.579], [3.263, 7.86, 3.006], [14.424, 0.196, 7.169], [4.29, 14.268, 2.237], [8.648, 12.259, 13.575], [10.975, 6.596, 10.453], [3.981, 11.295, 4.918], [8.647, 0.366, 2.594], [1.698, 14.507, 3.505], [1.469, 1.573, 14.558], [2.794, 3.357, 3.695], [10.755, 9.59, 4.701], [11.394, 6.183, 6.853], [5.699, 3.149, 0.28], [12.915, 7.29, 2.573], [2.038, 11.562, 1.144], [10.919, 13.166, 6.57], [10.092, 7.425, 13.058], [5.864, 11.131, 2.631], [1.955, 3.857, 12.787]], "Te": [[2.72, 0.659, 6.019], [10.447, 4.191, 0.778], [7.158, 4.775, 12.343], [1.242, 8.966, 0.398], [5.634, 2.832, 8.201], [12.202, 5.232, 4.344], [0.085, 8.502, 4.313], [14.074, 4.469, 9.874], [4.969, 10.678, 13.808], [8.953, 5.013, 3.017], [14.645, 5.751, 13.491], [12.589, 10.83, 6.42], [6.926, 0.043, 11.012], [14.331, 12.758, 0.124], [2.464, 5.476, 6.465], [1.282, 1.377, 9.642], [10.018, 2.709, 10.653], [12.347, 8.878, 13.837], [9.866, 1.959, 6.094], [13.134, 1.78, 12.836], [5.446, 10.772, 9.877], [5.6, 6.829, 8.955], [9.081, 8.733, 1.469], [11.808, 10.465, 9.918], [11.97, 11.09, 2.426], [3.088, 14.08, 12.804], [8.386, 9.318, 11.737], [14.368, 2.966, 1.947], [10.945, 13.267, 12.369], [12.292, 14.487, 9.175], [12.986, 14.074, 4.591], [8.893, 12.461, 8.732], [2.162, 7.513, 9.866], [11.511, 0.022, 1.237], [7.587, 0.111, 14.613]]}}, "structure_as_vasp_had_left_it": {"cubic_cell_side_angstrom": 14.667, "positions_angstrom": {"Ge": [[0.929, 10.719, 11.35], [3.574, 0.095, 10.26], [9.785, 8.778, 9.535], [9.639, 11.31, 1.261], [12.056, 1.862, 4.699], [7.93, 0.501, 8.52], [7.4, 11.924, 6.597], [13.5, 9.264, 11.515], [0.038, 5.541, 1.442], [8.777, 4.973, 10.319], [3.542, 12.464, 9.044], [9.245, 11.732, 5.038], [8.245, 12.43, 2.967], [2.427, 5.509, 2.134], [11.785, 2.395, 2.221], [6.404, 14.2, 6.611], [0.346, 7.265, 6.68], [4.237, 9.174, 6.582], [3.618, 2.055, 1.479], [3.439, 5.147, 9.086], [4.163, 13.261, 6.782], [7.324, 4.952, 8.328], [10.449, 1.008, 13.569], [12.103, 4.102, 11.796], [8.755, 8.769, 7.187], [5.598, 7.2, 1.914], [14.101, 0.125, 11.045], [1.958, 9.0, 7.693], [6.403, 4.789, 2.369], [0.698, 12.99, 12.369], [6.406, 9.891, 7.591]], "Sb": [[5.501, 3.559, 4.633], [11.869, 3.448, 7.947], [13.724, 7.399, 9.608], [14.058, 2.944, 6.096], [4.95, 6.647, 12.07], [4.674, 6.89, 5.308], [3.816, 5.231, 14.466], [8.571, 6.194, 6.265], [5.196, 2.245, 10.994], [6.403, 8.245, 14.1], [6.128, 0.729, 4.146], [1.271, 11.686, 3.931], [2.918, 9.212, 12.605], [1.077, 11.358, 8.719], [7.16, 8.706, 3.603], [3.246, 7.868, 3.018], [14.44, 0.195, 7.175], [4.295, 14.27, 2.228], [8.66, 12.273, 13.57], [10.983, 6.601, 10.474], [3.974, 11.302, 4.925], [8.668, 0.367, 2.597], [1.687, 14.507, 3.487], [1.474, 1.57, 14.558], [2.776, 3.354, 3.704], [10.776, 9.584, 4.675], [11.401, 6.193, 6.859], [5.716, 3.153, 0.293], [12.904, 7.297, 2.57], [2.076, 11.559, 1.117], [10.93, 13.165, 6.578], [10.122, 7.442, 13.094], [5.856, 11.138, 2.635], [1.973, 3.863, 12.789]], "Te": [[2.711, 0.653, 6.009], [10.424, 4.172, 0.788], [7.167, 4.781, 12.364], [1.33, 8.947, 0.328], [5.618, 2.835, 8.228], [12.21, 5.229, 4.347], [0.076, 8.502, 4.311], [14.078, 4.469, 9.879], [5.03, 10.724, 13.838], [8.957, 5.026, 3.049], [14.66, 5.755, 13.487], [12.596, 10.813, 6.43], [6.929, 0.044, 11.024], [14.357, 12.748, 0.117], [2.458, 5.468, 6.476], [1.291, 1.388, 9.645], [10.026, 2.707, 10.665], [12.39, 8.898, 13.849], [9.869, 1.941, 6.111], [13.155, 1.786, 12.85], [5.432, 10.784, 9.899], [5.602, 6.836, 8.964], [9.073, 8.734, 1.473], [11.796, 10.483, 9.934], [11.974, 11.101, 2.42], [3.094, 14.09, 12.817], [8.395, 9.329, 11.769], [14.373, 2.967, 1.936], [10.971, 13.284, 12.379], [12.299, 14.508, 9.18], [13.001, 14.072, 4.598], [8.894, 12.476, 8.745], [2.144, 7.512, 9.878], [11.533, 0.016, 1.238], [7.603, 0.121, 14.619]]}}, "notes_on_the_results": {"why_null": "Values of youngs_modulus_gpa, bulk_modulus_gpa and shear_modulus_gpa that aren't known to be sound are left out."}, "run_times": ["melt and quench on a learned NEP in LAMMPS, and an anneal on PET-MAD-S 1.6, 6 runs (100 atoms): 921 to 1,189 s each on 4 vCPUs (AMD EPYC, Intel Xeon).", "r²SCAN+rVV10 relaxation in our DFT code, 6 runs (100 atoms): 65 to 177 s each on 8 vCPUs (AMD EPYC).", "r²SCAN optical spectrum and HSE06 levels in our DFT code, 6 runs (100 atoms): 108 to 190 s each on 16 vCPUs (AMD EPYC, Intel Xeon)."]}